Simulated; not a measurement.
{"formula": "ZnSnSb1.792As0.208", "space_group": "I-42d", "property": "random alloy", "of": {"alloy": "ZnSn(Sb1-xAsx)2", "x": 0.104}, "method": {"name": "r²SCAN+rVV10 on a special quasirandom cell of 96 atoms, at 0 K and without the entropy of mixing; the gap is HSE06's without spin–orbit coupling, self-consistent on one k-point, plus what a dense mesh adds in the end members, and with degenerate band edges averaged", "program": "The DFT code, and icet 4.0 for the arrangement", "known_error": "In our tests on 14 alloys of tetrahedral semiconductors, the gap (with spin–orbit coupling, where that was calculated) was on average 0.2 eV narrower than the measured one (mostly at low temperature); outside the nitrides the bowing was on average 0.1 eV off, and usually too small; and six alloys' interaction parameters lay on average 0.03 eV from those fitted to phase diagrams, usually above."}, "notes": ["The distances are means over each shared site's 4 nearest atoms.", "Coordinates of k are in the reciprocal axes of the conventional cell."], "structure": {"cell": {"a": 6.233, "c": 12.512}, "sites": [["Zn", "4a", 0, 0, 0], ["Sn", "4b", 0, 0, 0.5], [{"Sb": 0.896, "As": 0.104}, "8d", 0.2236, 0.25, 0.125]], "relaxed_in": "r²SCAN+rVV10", "starting_structure": "one between the relaxed ZnSnSb2 and ZnSnAs2, both begun in the structure of ZnSnSb2, which is a calculated one from the Materials Project"}, "values": {"band_gap_eV": 0.51, "band_gap_with_spin_orbit_eV": 0.31, "gap_type": "direct", "valence_top_at": "Γ", "conduction_bottom_at": "Γ", "gaps_to_the_conduction_edge_at_other_points_eV": {"zone-boundary point k = (0.5, 0.5, 0)": 0.76}, "bowing_at_this_x_eV": 0.87, "end_members_gaps_in_this_structure_eV": {"ZnSnSb2": 0.58, "ZnSnAs2": 0.76}, "mixing_energy_meV_per_atom": 6.3, "interaction_parameter_eV_per_shared_site": 0.134, "formation_energy_eV_per_atom": -0.094, "density_g_per_cm3": 5.71, "volume_Å3_per_atom": 30.39, "volume_above_vegards_law_percent": 0.0, "mean_nearest_neighbour_distances_Å": {"Zn–Sb": 2.63, "Zn–As": 2.48, "Sn–Sb": 2.82, "Sn–As": 2.66}}, "ground_state": {"method": "r²SCAN+rVV10", "program": "dft", "energy_above_hull_meV_per_atom": 6}, "notes_on_the_results": {"notes": ["The gap with spin–orbit coupling is HSE06's, less the 0.20 eV that the coupling takes from r²SCAN+rVV10's gap in this cell.", "The structure is the supercell's average, in ZnSnSb2's symmetry, and the atoms lie up to 0.21 Å from its sites. A learned potential took the relaxation's first steps, and DFT finished it.", "The formation energy is relative to hcp Zn, grey Sn, rhombohedral Sb and grey As."]}, "run_times": {"this_property": ["r²SCAN+rVV10 single point, 6 runs (8 atoms): from 6 s (75 k-points, light settings) to 13 s (6×6×6 k-mesh) on 4 vCPUs (AMD EPYC), summing to 54 s.", "r²SCAN+rVV10 relaxation (8 atoms, 75 k-points, 5 steps): 12 s on 4 vCPUs (AMD EPYC).", "r²SCAN+rVV10 single point with band energies, 4 runs (8 atoms, 5×5×5 k-mesh): from 10 s (bands at 10 k-points) to 19 s (bands at 61 k-points) on 4 vCPUs (AMD EPYC), summing to 50 s.", "r²SCAN+rVV10+SOC single point with band energies (8 atoms, 75 k-points, bands at 8 k-points): 11 s on 16 vCPUs (AMD EPYC).", "r²SCAN+rVV10+SOC single point with density of states (8 atoms, 75 k-points, 600-point k-mesh for the density of states): 2.5 min on 4 vCPUs (Intel Xeon 6975P-C).", "The learned potential PET-MAD, first guess at the structure, which DFT may not use (8 atoms): 8 s on 4 vCPUs (AMD EPYC).", "r²SCAN+rVV10 single point, 7 runs (8 atoms): from 7 s (75 k-points, light settings) to 18 s (96 k-points) on 4 vCPUs (AMD EPYC), summing to 87 s.", "r²SCAN+rVV10 relaxation (8 atoms, 5×5×5 k-mesh, 5 steps): 16 s on 4 vCPUs (AMD EPYC).", "r²SCAN+rVV10 relaxation (96 atoms, 2×2×2 k-mesh, 4 steps): 2.5 min on 16 vCPUs (AMD EPYC).", "r²SCAN+rVV10 single point with band energies, 4 runs (8 atoms): from 8 s (147 k-points, bands at 3 k-points) to 18 s (147 k-points, bands at 70 k-points) on 4 vCPUs (AMD EPYC), summing to 47 s.", "r²SCAN+rVV10 single point with band energies (96 atoms, 1 k-point, bands at 3 k-points): 44 s on 16 vCPUs (AMD EPYC).", "The learned potential PET-MAD, relaxations of the shaken end members, with the choice of their supercell (96 atoms): 66 s on 4 vCPUs (AMD EPYC).", "HSE06 single point with band energies, 4 runs (8 atoms, bands at 4 k-points): from 19 s (12 k-points) to 37 s (75 k-points) on 16 vCPUs (AMD EPYC), summing to 1.7 min.", "icet and the learned potential PET-MAD, search for a special quasirandom structure, and its relaxation to start DFT from (96 atoms): 53 s on 4 vCPUs (AMD EPYC).", "r²SCAN+rVV10+SOC single point with band energies, 2 runs (8 atoms, 12 k-points, bands at 4 k-points): 20 to 29 s each on 4 vCPUs (AMD EPYC).", "r²SCAN+rVV10+SOC single point with band energies (96 atoms, 1 k-point, bands at 1 k-point): 2.4 min on 16 vCPUs (AMD EPYC).", "HSE06 single point with unfolded bands (96 atoms, 1 k-point, bands at 2 k-points): 45 min on 32 vCPUs (AMD EPYC).", "Together these used 27 vCPU-hours.", "Of these, the runs added for a random alloy's supercell (methods run: r²SCAN+rVV10, a learned potential, HSE06, r²SCAN+rVV10+SOC) used 27 vCPU-hours.", "A calculation may also rest on runs that weren't added for it.", "Its runs, timed or not, include those on its pure end members."]}}